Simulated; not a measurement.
{"formula": "K6Te2Se", "space_group": "Immm", "property": "relaxed structure and formation energy", "method": {"name": "r²SCAN+rVV10", "program": "dft"}, "notes": ["A learned potential took the relaxation's first steps, and DFT finished it. No distortion of lower symmetry was looked for, except any that an order of spins or orbitals brings, so the crystal may be unstable against one.", "The values with spin–orbit coupling rest on a further run, with no atom moved. All the others leave it out.", "The hull is built from a list of measured and predicted phases of these elements, in the same method. Most of those were relaxed by a learned potential and then loosely by DFT, which in a few left the potential's cell as it was.", "A label such as K1 counts that element's sites, in the structure's order.", "The formation energy is relative to bcc K, trigonal Te and trigonal Se.", "Our list of phases has no other structure of this formula, so none was compared.", "The gap in r²SCAN+rVV10 is typically 20 to 30% too narrow, by our tests.", "With spin–orbit coupling a gap in r²SCAN+rVV10 is usually too narrow, so it needn't be nearer the real one than the gap without."], "structure": {"cell": {"a": 5.625, "b": 7.97, "c": 16.844}, "sites": [["K", "4g", 0, 0.2646, 0], ["K", "8l", 0, 0.2427, 0.3389], ["Te", "4i", 0, 0, 0.1654], ["Se", "2c", 0.5, 0.5, 0]], "relaxed_in": "r²SCAN+rVV10", "before_relaxation": {"source": "a calculated one from the Alexandria database", "space_group": "Immm", "cell": {"a": 5.691, "b": 8.078, "c": 17.043}, "sites": [["K", "4g", 0, 0.2643, 0], ["K", "8l", 0, 0.2425, 0.339], ["Te", "4i", 0, 0, 0.1655], ["Se", "2c", 0.5, 0.5, 0]]}}, "values": {"formation_energy_eV_per_atom": -1.228, "energy_above_hull_meV_per_atom": 6, "cohesive_energy_eV_per_atom": 2.7, "band_gap_eV": 2.46, "gap_is_direct": true, "least_direct_gap_eV": 2.46, "density_g_per_cm3": 2.5, "volume_Å3_per_atom": 41.96, "magnetic_order": "none", "formation_energy_with_spin_orbit_eV_per_atom": -1.225, "band_gap_with_spin_orbit_eV": 2.28, "least_direct_gap_with_spin_orbit_eV": 2.34, "dimensions_of_bonding": 3, "is_polar": false, "nearest_neighbours_Å": {"K–Se": 3.33, "K–Te": 3.48}, "neighbours": {"K1": "2 Se at 3.38 Å and 2 Te at 3.49 Å [KSe₂Te₂ tetrahedron, angles 106 to 113°]", "K2": "1 Se at 3.33 Å and 3 Te (2 at 3.48 and 1 at 3.51 Å) [KSeTe₃ tetrahedron]", "Te": "8 K (4 at 3.48, 2 at 3.49 and 2 at 3.51 Å) [TeK₈ cube]", "Se": "8 K (4 at 3.33 and 4 at 3.38 Å) [SeK₈ cube]"}, "shortest_distances_of_other_pairs_Å": {"K–K": 3.75}, "lowest_mixture_of_other_formulas": [{"formula": "K2Te", "space_group": "Fm-3m", "share_of_atoms": 0.667, "formation_energy_eV_per_atom": -1.205, "structure_is_from": "the Materials Project"}, {"formula": "K2Se", "space_group": "Fm-3m", "share_of_atoms": 0.333, "formation_energy_eV_per_atom": -1.292, "structure_is_from": "the Materials Project"}], "energy_above_that_mixture_meV_per_atom": 6}, "notes_on_the_results": {"notes": ["The relaxed crystal is itself among the listed phases, one from Alexandria.", "No moments survive from a start with parallel spins.", "The band gap is direct, at Γ."], "on_the_method": {"known_error": "On compounds with a large volume per atom in our tests, it missed measured formation enthalpies by 0.06 eV per atom and volumes by 1.7% on average. Its competing phases and elements may have used any of our builds. Put on one zero, their energies agreed within 0.13 meV per atom in nine of ten, but about one magnetic run in fifty ended in another state."}}, "run_times": {"relaxation_and_ground_state": ["The learned potential PET-MAD, first guess at the structure, which DFT may not use (9 atoms): 18 s on 4 vCPUs (AMD EPYC).", "r²SCAN+rVV10 single point, 2 runs (9 atoms): 8 s (16 k-points) and 13 s (24 k-points, spin-polarised) on 4 vCPUs (Intel Xeon).", "r²SCAN+rVV10 relaxation (9 atoms, 24 k-points, 5 steps): 16 s on 4 vCPUs (Intel Xeon).", "r²SCAN+rVV10 relaxation (9 atoms, 120 k-points, 2 steps): 8 s on 16 vCPUs (Intel Xeon).", "r²SCAN+rVV10 single point with band energies (9 atoms, 24 k-points, bands at 46 k-points): 10 s on 16 vCPUs (Intel Xeon).", "r²SCAN+rVV10 single point with band energies (9 atoms, 24 k-points, bands at 17 k-points): 9 s on 4 vCPUs (Intel Xeon).", "r²SCAN+rVV10+SOC single point with band energies, 2 runs (9 atoms, 16 k-points): 5 s (bands at 10 k-points) and 11 s (with a search for the band edges over many further k-points) on 16 vCPUs (AMD EPYC).", "Together these used 13 vCPU-minutes."]}}